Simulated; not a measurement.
{"material": "amorphous Ni₄₄Ti₂₇Al₁₉P₁₀", "nominal_atomic_percent": {"Al": 19.0, "Ni": 44.0, "P": 10.0, "Ti": 27.0}, "how_its_cells_were_made": "The learned potential PET-MAD-S 1.6 cooled 6 melts of about 100 atoms (starting temperature 1900 to 2000 K) at 20 to 22 K/ps, with its pressure corrected to DFT's, to 45% of their starting temperature, and then to 300 K in a few ps. VASP, in r²SCAN at one k-point, without spin, then relaxed each glass's atoms and volume at 0 K. So fast a quench leaves more disorder than a real glass has, and the composition may really crystallise or unmix.", "cell": "Number 1 of 6. One cell's values scatter about the glass's.", "atoms_in_the_cell": {"Al": 18, "Ni": 43, "P": 10, "Ti": 26}, "structure": {"method": "A learned potential's quench, relaxed in r²SCAN by VASP.", "cubic_cell_side_angstrom": 10.786, "positions_angstrom": {"Al": [[9.96, 9.2, 0.3], [7.37, 3.96, 4.47], [8.94, 0.73, 6.22], [9.57, 5.43, 4.9], [6.96, 8.81, 8.32], [9.94, 2.94, 7.64], [1.81, 5.47, 7.76], [8.41, 9.76, 2.52], [7.86, 6.6, 6.85], [5.88, 1.77, 4.0], [10.61, 2.41, 10.13], [10.03, 6.53, 0.27], [6.51, 1.32, 10.48], [1.25, 7.89, 7.12], [3.82, 5.99, 4.03], [5.35, 3.88, 6.08], [8.48, 2.96, 0.76], [9.91, 7.91, 5.67]], "Ni": [[9.54, 9.97, 4.52], [6.69, 0.67, 1.95], [5.0, 4.07, 3.69], [3.1, 7.39, 8.62], [0.9, 0.42, 0.21], [6.03, 7.96, 6.22], [6.72, 3.35, 2.21], [6.15, 5.9, 5.14], [7.02, 1.98, 6.04], [3.65, 2.11, 4.49], [5.03, 10.52, 8.84], [0.52, 4.17, 6.16], [3.53, 1.63, 7.06], [2.66, 5.07, 9.98], [0.97, 7.04, 9.6], [1.22, 6.38, 5.14], [8.21, 2.44, 9.2], [7.81, 4.17, 6.96], [7.26, 0.43, 8.1], [8.18, 9.3, 6.48], [10.17, 5.97, 7.25], [8.15, 5.28, 1.0], [7.82, 7.25, 9.92], [4.97, 10.38, 0.56], [3.87, 3.99, 7.95], [6.24, 8.91, 2.09], [0.13, 4.73, 9.4], [0.81, 9.41, 9.2], [8.99, 0.64, 0.65], [1.65, 3.11, 8.3], [9.11, 4.17, 2.89], [10.59, 4.36, 1.03], [10.69, 10.37, 2.36], [7.04, 10.47, 4.41], [10.67, 9.94, 6.94], [3.05, 9.46, 10.18], [0.89, 0.92, 8.41], [9.47, 2.9, 5.21], [6.35, 3.75, 10.5], [8.21, 7.65, 1.49], [10.61, 2.05, 1.85], [7.86, 7.81, 4.25], [3.86, 6.07, 6.48]], "P": [[2.96, 3.75, 2.93], [5.67, 8.56, 4.17], [10.63, 1.11, 4.04], [4.19, 3.47, 10.11], [1.95, 7.61, 3.46], [2.94, 7.09, 0.05], [6.36, 5.93, 0.02], [4.67, 8.49, 7.76], [2.96, 0.31, 1.01], [3.12, 0.13, 5.26]], "Ti": [[4.41, 10.45, 3.09], [5.48, 10.61, 6.28], [2.0, 1.23, 2.97], [7.34, 9.66, 0.01], [5.14, 8.06, 10.3], [4.58, 2.21, 1.61], [5.83, 2.46, 8.21], [4.35, 5.19, 1.19], [10.19, 7.56, 2.93], [9.63, 8.02, 8.52], [1.64, 5.83, 1.76], [2.72, 3.99, 5.68], [6.53, 6.2, 2.74], [9.46, 0.13, 8.97], [8.52, 4.89, 9.21], [2.02, 3.15, 0.74], [8.44, 1.7, 3.26], [5.6, 5.81, 8.37], [2.64, 10.07, 7.58], [1.17, 9.58, 4.6], [3.54, 8.32, 5.42], [4.04, 7.84, 2.18], [3.2, 1.3, 9.53], [1.11, 1.57, 6.07], [1.55, 8.84, 1.32], [0.58, 3.67, 3.65]]}}, "density": {"method": "The volume that VASP's r²SCAN gave after the learned potential's quench.", "known_error": "Against 31 measured amorphous metals it was 3% high on average, and its root-mean-square error in a change was 9%.", "g_per_cm3": 6.04}, "resistivity": {"method": "Calculated by the Kubo–Greenwood formula, in r²SCAN without spin, by our plane-wave PAW DFT code, at 500 eV on a shifted 3×3×3 mesh. The formula's delta function is broadened to a half-width of 0.1 eV at 1/e of its height. The conductivity is averaged over the axes. The structure is VASP's relaxed one, with no thermal motion, so the temperature enters only by the Fermi function. Spin–orbit coupling, localisation beyond the cell, and a real sample's impurities, voids and surfaces are left out.", "known_error": "It narrowly missed our bar on 93 measured amorphous metals with under 40% of Mn, Fe and Co. It was about 10% low on average, and the root-mean-square error of the logarithm was 26% (32% among films), against 53% for one constant. By a split made afterwards, the 71 that are based on transition metals give 21% against 28%, with 83% of clearly different pairs in the right order, where our bar is 85%. All ten that measure over 300 µΩ cm came out at 0.4 to 0.7 of that. Only one of the 93 held nitrogen, and none was a boride or phosphide of an early transition metal.", "at_300_k_microohm_cm": 196.0, "at_other_broadenings_microohm_cm": {"0.05 eV": 195.0, "0.2 eV": 192.0, "0.4 eV": 188.0}, "notes_on_the_results": {"cautions": ["Among the checked alloys that were calculated at 100 to 200 µΩ cm, one constant did as well as this method (22%), so a small difference from another such alloy may not be real."]}}, "density_of_states": {"method": "Our sums over the same levels, in r²SCAN without spin, by our plane-wave PAW DFT code, each broadened by exp(−x²/s²) with s = 0.15 eV, and counting both spins.", "known_error": "It wasn't checked against measurements. A measured Sommerfeld coefficient is larger than the bare one, by the electrons' coupling to vibrations and spins.", "at_the_fermi_level_per_ev_and_atom": 0.63}, "run_times": ["r²SCAN ground state and Kubo–Greenwood sums in our DFT code (97 atoms): 156 s on 16 vCPUs (AMD EPYC)."]}